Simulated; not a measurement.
{"formula": "Gd2BiO2", "space_group": "I4/mmm", "property": "core-level binding energy in X-ray photoemission", "of": {"line": "Bi 4f7/2"}, "method": {"name": "HSE06 without the valence electrons' spin–orbit coupling, with a core electron lifted to the Fermi level on one atom in a supercell of 40 atoms, and the valence electrons relaxed (ΔSCF)", "program": "dft", "known_error": "In our tests without moments, this calculation in HSE06 put 15 measured lines of elements past Ti too low by 0.4 to 2.8 eV, so only differences between one element's crystals should be set against measurements."}, "notes": ["The spins were started in the crystal's antiferromagnetic order.", "The energies are the calculation's own, with no measured line to set their scale. In the supercell, the DFT code's search for a lower state of the electrons was off. Satellites, vibrations and surfaces are left out.", "The remaining notes are on the crystal's structure and ground state.", "Without a U, r²SCAN can turn an insulating oxide or halide with moments into a metal.", "r²SCAN can choose the wrong magnetic order in a metal."], "caution": "Some of these results are doubtful; see the notes after them.", "values": {"binding_energy_from_the_fermi_level_eV": 154.85, "counted_from": "the Fermi level"}, "structure": {"cell": {"a": 3.908, "c": 13.643}, "sites": [["Gd", "4e", 0, 0, 0.3335], ["Bi", "2a", 0, 0, 0], ["O", "4d", 0, 0.5, 0.25]], "relaxed_in": "r²SCAN", "starting_structure": "a calculated one from the Materials Project"}, "ground_state": {"method": "r²SCAN", "program": "dft", "energy_above_hull_meV_per_atom": 0, "magnetic_order": "antiferromagnetic"}, "notes_on_the_results": {"notes": ["A magnetic oxide or halide that has no gap here may be a false metal, whose orbitals can rearrange throughout the supercell once the hole lowers the symmetry, and so make the hole too cheap. A cell of 20 atoms gives the same cost within 0.2 eV, which shows no sign of such a rearrangement. It doesn't tell whether the real crystal has a gap."]}, "run_times": {"this_property": ["HSE06 single point (10 atoms, 128 k-points, spin-polarised): 7.0 min on 16 vCPUs (AMD EPYC).", "HSE06 ΔSCF core-level binding energy from a ground state and a core-hole run, 2 runs (spin-polarised): 33 min (20 atoms, 60 k-points) and 80 min (40 atoms, 32 k-points) on 32 vCPUs (AMD EPYC).", "r²SCAN single point, 2 runs (10 atoms, spin-polarised): 17 s (120 k-points) and 24 s (128 k-points) on 4 vCPUs (AMD EPYC).", "r²SCAN ΔSCF core-level binding energy from a ground state and a core-hole run (40 atoms, 32 k-points, spin-polarised): 5.7 min on 16 vCPUs (AMD EPYC).", "Together these used 64 vCPU-hours."]}}